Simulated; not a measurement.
{"formula": "Li4P2O7", "space_group": "C2/c", "property": "refractive index and optical absorption", "method": {"name": "r²SCAN by independent particles, moved to HSE06's gap, without excitons, local fields, phonons or spin–orbit coupling", "program": "dft", "known_error": "In our tests on 54 crystals with direct gaps over 1.2 eV, it missed the refractive index measured below the gap by 3% on average, while Abbe numbers were about a quarter too high, and absorption near the edge was often only half the measured."}, "notes": ["The onsets share the error of HSE06's gap. In our tests on 19 crystals other than halides to which it gave over 6 eV, HSE06 missed the measured gap, mostly an edge of absorption, by 0.65 eV on average, and was usually too narrow.", "Coordinates of k are in the reciprocal axes of the conventional cell.", "The remaining notes are on the crystal's structure and ground state.", "The gap in r²SCAN is typically 20 to 30% too narrow, by our tests."], "values": {"refractive_index_at_long_wavelengths": 1.52, "electronic_permittivity": 2.31, "refractive_index_at_589_nm": 1.53, "refractive_index_at_589_nm_by_polarisation": {"at 47° from c": 1.52, "along b": 1.53, "at 33° from a": 1.53}, "birefringence_at_long_wavelengths": 0.01, "birefringence_at_589_nm": 0.01, "abbe_number": 85, "onset_of_direct_absorption_at_1_per_μm_eV": 8.51, "onset_above_band_gap_eV": 0.96, "onset_of_direct_absorption_at_10_per_μm_eV": 9.19, "direct_absorption_at_589_nm_per_μm": 0, "efficiency_of_an_ideal_solar_cell_0.5_μm_thick_by_direct_absorption_percent": 0.0}, "structure": {"cell": {"a": 12.98, "b": 5.104, "c": 8.974, "beta": 104.28}, "sites": [["Li", "8f", 0.0813, 0.1563, 0.0428], ["Li", "8f", 0.2346, 0.11, 0.8521], ["P", "8f", 0.1054, 0.3689, 0.3597], ["O", "4e", 0, 0.4976, 0.25], ["O", "8f", 0.0687, 0.1848, 0.4674], ["O", "8f", 0.1641, 0.3924, 0.9397], ["O", "8f", 0.1664, 0.2271, 0.2577]], "relaxed_in": "r²SCAN", "starting_structure": "a calculated one from the Materials Project"}, "ground_state": {"method": "r²SCAN", "program": "dft", "energy_above_hull_meV_per_atom": 0, "magnetic_order": "none"}, "notes_on_the_results": {"notes": ["Every transition is moved up by 1.19 eV, which makes the least direct gap 7.62 eV, as in HSE06. The band gap in HSE06 is 7.55 eV, and without phonons nothing is absorbed between the two.", "The transition across r²SCAN's least direct gap, at a point near k = (0.08, 0, −0.08), is forbidden or nearly so: its Kane energy 2|p|²/m is under 0.01 eV. The first transition at that point whose mean Kane energy is 1 eV or more lies 1.19 eV higher.", "Direct absorption that is under 1 per μm, but can still matter in a thick piece, begins at the least direct gap of 7.62 eV.", "Some polarisation reaches 1 per μm at 8.13 eV, and at 8.63 eV all of them do, a spread of 0.50 eV. The first polarisation lies at 15° from c and the last along b, 90° apart.", "Up to 15 eV, the mean ε₂, smoothed by 0.1 eV, has a peak of 3.0 at 12.2 eV.", "The remaining notes are on the crystal's structure and ground state.", "The crystal's relaxation began in space group P2_1/c with 52 atoms in the primitive cell, and ended within 0.03 Å of the higher symmetry of space group C2/c."]}, "run_times": {"this_property": ["HSE06 single point with band energies (26 atoms, 30 k-points, bands at 6 k-points): 16 s on 16 vCPUs (AMD EPYC).", "r²SCAN single point with independent-particle optics (26 atoms, 72 k-points, 36-point k-mesh for the optics, 136 bands, k·p interpolation between the k-points): 57 s on 4 vCPUs (AMD EPYC).", "r²SCAN single point with independent-particle optics (26 atoms, 72 k-points, 1 k-point for the optics, 48 empty bands): 12 s on 16 vCPUs (AMD EPYC).", "Together these used 11 vCPU-minutes."]}}